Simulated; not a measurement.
{"molecule": "IrCp(cod)", "what": "The cross section and rate for the ionisation of (1,5-cyclooctadiene)(cyclopentadienyl)iridium by electrons, with its polarisability, in the gas", "formula": "C13H17Ir", "ligands": {"Cp": "cyclopentadienyl", "cod": "1,5-cyclooctadiene"}, "about": "Each species is calculated as one molecule in vacuum, in its lowest form found. Molecules are chosen to fill series, and some have never been made.", "series": ["The ions of Ir(cod)X, in the gas", "The ions of IrCpL (L neutral), in the gas"], "method": {"structure": "The lowest form found of the neutral, a singlet, from starts that the learned potential OrbMol-v2 proposed. It was relaxed in ωB97X-D3(BJ), in PySCF.", "cross_section": "The binary-encounter-Bethe (BEB) model of Kim and Rudd (Phys. Rev. A 50, 3954), a formula with no fitted constant, on the binding and kinetic energies of Hartree–Fock orbitals from PySCF 2.15.1. Those are in def2-TZVP. The level with the largest share (98%) of the orbital that ωB97X-D3(BJ)'s ion lacks is moved to ωB97M-V's vertical ionisation energy, as is any that lies above that, and the others keep Hartree–Fock's energies, which are often too deep. The rates depend strongly on those levels, so they're rougher than the peak. It's the total over all the ions that a collision gives, but leaves out excitation followed by autoionisation. Orbitals of like energies are listed together. Atoms beyond Ne have that basis uncontracted, and SBKJC core potentials, after Huo and Kim (Chem. Phys. Lett. 319, 576). Ionisation from those cores is left out.", "on_G₀W₀'s_levels": "The same sum, on ωB97X-D3(BJ)'s orbitals in that basis, with their binding energies from PySCF's G₀W₀ (density-fitted, by analytic continuation), and with no level moved. Each estimates a band of the photoelectron spectrum, without spin–orbit coupling, though beyond about 20 eV a real band often breaks up into satellites. Levels that DFT puts deeper than 40 eV only keep DFT's energies, and are marked so. A level's make-up is Löwdin's, in the free atoms' orbitals.", "dipole_and_polarisability": "ωB97M-V without its VV10 term, in PySCF, with all electrons in x2c-TZVPPall and diffuse functions. The polarisability is the electronic part alone, from the dipole in small static fields."}, "checks_against_measurements": ["On 1 measured peak cross section of a transition metal's compound, BEB on Hartree–Fock's levels is off by 0.30 Å² (2.0%), but that is too few to judge. BEB on G₀W₀'s levels is off by 9.7%.", "The rates, and the cross sections away from the peak, aren't checked.", "On 23 measured first photoelectron bands of transition metals' compounds (mostly closed shells), G₀W₀ is off by a mean of 0.25 eV (2.6%) and at most 0.7 eV, which passes the limit of 5% that was set beforehand. Their deeper levels aren't checked.", "On 16 measured polarisabilities (of hydrides, halides, three metallocenes and OsO4), ωB97M-V is off by a mean of 0.31 Å³ (3.6%), which passes the limit of 6% that was set beforehand, as do its trends. It had no case like this one, so this counts as unchecked."], "vertical_ionisation_energy_eV": {"ωB97M-V": 7.21, "PBE0-D3(BJ)": 7.07, "r²SCAN-D4": 7.0, "B2GP-PLYP-D3(BJ)": 7.17}, "Hartree–Fock_orbitals_[binding_eV,kinetic_eV,electrons]": [[7.5, 35.8, 2, "moved to the ionisation energy"], [9.2, 31.5, 2], [9.5, 55.6, 2], [9.8, 47.6, 2], [10.0, 50.2, 2], [10.6, 39.9, 4], [11.1, 40.8, 2], [12.0, 35.2, 4], [12.9, 30.3, 2], [13.2, 34.9, 2], [13.6, 32.8, 4], [14.6, 35.0, 6], [15.5, 29.2, 4], [15.6, 31.2, 4], [15.8, 31.1, 2], [16.4, 28.0, 2], [16.8, 25.8, 2], [18.0, 27.2, 2], [18.6, 30.0, 2], [19.7, 26.4, 2], [20.4, 35.5, 6], [21.7, 36.1, 2], [24.1, 37.0, 2], [25.1, 37.6, 2], [26.6, 41.2, 4], [27.9, 37.7, 4], [30.0, 35.0, 2], [32.3, 37.8, 2], [65.9, 59.9, 6], [113.3, 45.7, 2], [305.5, 435.9, 26]], "BEB_cross_section_Å²": {"8 eV": 0.211, "10 eV": 0.953, "12 eV": 2.74, "15 eV": 6.44, "20 eV": 13.9, "30 eV": 25.1, "50 eV": 34.4, "70 eV": 36.3, "100 eV": 35.3, "200 eV": 28.0, "500 eV": 16.4, "1000 eV": 9.96}, "its_peak": {"eV": 74, "Å²": 36.3}, "BEB_rate_coefficient_for_Maxwellian_electrons_m³_per_s": {"kT = 2 eV": {"value": 1.6e-15, "with_the_methods'_highest_and_lowest_ionisation_energies": [1.6e-15, 1.7e-15]}, "kT = 3 eV": {"value": 9.8e-15, "with_the_methods'_highest_and_lowest_ionisation_energies": [9.8e-15, 1e-14]}, "kT = 5 eV": {"value": 5.4e-14, "with_the_methods'_highest_and_lowest_ionisation_energies": [5.4e-14, 5.6e-14]}, "kT = 10 eV": {"value": 2.6e-13, "with_the_methods'_highest_and_lowest_ionisation_energies": [2.6e-13, 2.6e-13]}}, "on_G₀W₀'s_levels": {"G₀W₀_levels_[binding_eV,kinetic_eV,electrons,make-up]": [[7.2, 38.4, 2, "75% C 2p"], [7.6, 54.6, 2, "80% Ir 5d"], [7.9, 54.3, 2, "74% Ir 5d"], [8.7, 49.0, 2, "66% Ir 5d, 27% C 2p"], [8.8, 33.7, 2, "88% C 2p"], [9.6, 36.9, 2, "69% C 2p"], [10.0, 37.5, 2, "68% C 2p"], [10.3, 41.6, 2, "59% C 2p, 34% Ir 5d"], [11.0, 36.1, 4, "72% C 2p, 24% H 1s"], [12.0, 31.1, 2, "57% C 2p, 40% H 1s"], [12.3, 34.5, 6, "69% C 2p, 21% H 1s"], [13.2, 35.9, 6, "80% C 2p"], [14.1, 30.9, 10, "71% C 2p, 22% H 1s"], [14.8, 28.8, 2, "68% C 2p, 24% H 1s"], [15.2, 27.1, 2, "64% C 2p, 23% H 1s"], [16.1, 29.7, 2, "53% C 2p, 29% H 1s"], [16.7, 27.4, 2, "55% C 2p, 28% H 1s"], [17.7, 26.7, 2, "53% C 2p, 28% H 1s"], [17.7, 35.9, 2, "44% C 2p, 29% C 2s"], [18.1, 36.5, 4, "48% C 2p, 25% C 2s"], [19.1, 37.0, 2, "40% C 2p, 31% C 2s"], [20.9, 37.9, 2, "46% C 2s, 31% C 2p"], [21.6, 38.3, 2, "45% C 2s, 34% C 2p"], [22.7, 42.0, 4, "55% C 2s, 29% C 2p"], [23.8, 38.7, 4, "62% C 2s"], [25.4, 35.5, 2, "68% C 2s"], [27.2, 38.3, 2, "61% C 2s, 25% C 2p"], [59.0, 60.4, 6, "98% Ir 5p", "DFT's"], [102.2, 46.7, 2, "95% Ir 5s", "DFT's"], [279.6, 435.5, 26, "99% C 1s", "DFT's"]], "BEB_cross_section_Å²": {"8 eV": 0.28, "10 eV": 1.94, "12 eV": 4.56, "15 eV": 9.79, "20 eV": 19.1, "30 eV": 32.0, "50 eV": 41.7, "70 eV": 43.2, "100 eV": 41.5, "200 eV": 32.4, "500 eV": 18.8, "1000 eV": 11.3}, "its_peak": {"eV": 69, "Å²": 43.2}, "BEB_rate_coefficient_for_Maxwellian_electrons_m³_per_s": {"kT = 2 eV": 2.5e-15, "kT = 3 eV": 1.5e-14, "kT = 5 eV": 7.7e-14, "kT = 10 eV": 3.4e-13}, "agreement": "Its first level, at 7.23 eV, is 1% below ωB97M-V's vertical ionisation energy without its spin–orbit shift. Its peak is 19% above that on Hartree–Fock's levels, and its rate at kT = 3 eV is 53% above theirs."}, "in_ωB97M-V": {"dipole_moment_D": 1.03, "mean_polarisability_Å³": 25.7}, "atoms_in_ωB97X-D3(BJ)_Å": "Ir 0.000 0.000 0.000; C 0.528 0.458 -2.087; C -0.015 1.675 -1.546; C -1.358 1.412 -1.173; C -1.664 0.048 -1.507; C -0.512 -0.536 -2.114; H 1.535 0.338 -2.486; H 0.514 2.618 -1.425; H -2.041 2.118 -0.701; H -2.626 -0.440 -1.356; H -0.437 -1.540 -2.527; C 0.125 0.835 2.924; C 1.585 0.486 2.602; C 1.771 0.232 1.104; C 1.701 -1.090 0.533; C 1.397 -2.343 1.337; C 0.125 -2.178 2.180; C -0.829 -1.166 1.543; C -0.833 0.226 1.912; H -0.146 0.536 3.954; H -0.002 1.928 2.876; H 2.246 1.308 2.918; H 1.918 -0.396 3.172; H 2.457 0.930 0.608; H 2.348 -1.274 -0.334; H 2.264 -2.631 1.962; H 1.247 -3.163 0.617; H 0.368 -1.863 3.207; H -0.386 -3.148 2.282; H -1.798 -1.584 1.244; H -1.806 0.731 1.870", "run_times": ["ωB97X-D3(BJ) relaxations of a neutral species, with its vibrations, and its single points in four functionals and with spin–orbit coupling, and its ions at that structure, its Hartree–Fock orbitals and its dipole in small fields, in PySCF (31 atoms): 2,793 s on 16 vCPUs (AMD EPYC).", "ωB97X-D3(BJ) single points of a neutral and its cation, with the neutral's Hartree–Fock orbitals and G0W0 levels, in PySCF (31 atoms): 774 s on 32 vCPUs (AMD EPYC)."]}